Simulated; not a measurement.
{"formula": "LiHCO2·H2O", "space_group": "Pna2_1", "property": "a calculation that gave no result", "of": {"calculation": "a switching path"}, "method": {"name": "a switching path, for the crystal as relaxed in r²SCAN+rVV10", "program": "The DFT code for the ground state"}, "notes": ["The remaining notes are on the crystal's structure and ground state.", "The gap in r²SCAN+rVV10 is typically 20 to 30% too narrow, by our tests."], "structure": {"cell": {"a": 9.917, "b": 6.206, "c": 4.759}, "sites": [["Li", "4a", 0.0515, 0.114, 0], ["H", "4a", 0.0196, 0.5197, 0.3843], ["H", "4a", 0.1275, 0.6038, 0.6046], ["H", "4a", 0.2087, 0.6482, 0.1068], ["C", "4a", 0.2008, 0.1083, 0.4821], ["O", "4a", 0.0301, 0.6055, 0.5561], ["O", "4a", 0.0917, 0.0815, 0.6115], ["O", "4a", 0.2142, 0.0943, 0.2199]], "relaxed_in": "r²SCAN+rVV10", "starting_structure": "a calculated one from the Materials Project"}, "ground_state": {"method": "r²SCAN+rVV10", "program": "dft", "energy_above_hull_meV_per_atom": 68, "magnetic_order": "none"}, "notes_on_the_results": {"notes": ["The polarisation would be the change from a reference, a non-polar structure halfway to the reversed crystal, and each near one that DFT was given couldn't be relaxed, or changed too far as it relaxed. The search went on to far references, which take a large shear, or a shift of over 1.2 Å for some atom or 0.56 Å as a root mean square. Their paths' values are printed only for comparison, since a real crystal may well not switch by so long a route. A far one, in space group Pnna, lies 608 meV per atom above the crystal. Its unrelaxed path's barrier is 608 meV per atom, and it carries 45.2 μC/cm². Of six far references that were found, DFT was given only the one that a learned potential, PET-OMat, chose after relaxing each itself. No value here is the potential's."]}, "run_times": {"this_calculation": ["r²SCAN+rVV10 relaxation, 6 runs (32 atoms): from 9 s (192 k-points, 2 steps) to 30 s (36 k-points, 21 steps) on 16 vCPUs, summing to 90 s.", "The learned potential PET-OMat, screening of polarisation-switching paths (32 atoms, 6 paths): 2.6 min on 4 vCPUs (AMD EPYC).", "r²SCAN+rVV10 single point with band energies, 2 runs (32 atoms, 32 k-points): 9 s (bands at 52 k-points) and 11 s (bands at 82 k-points) on 16 vCPUs (AMD EPYC).", "r²SCAN+rVV10 single point with Berry-phase polarisation, 21 runs (32 atoms, 216 k-points): 8 to 17 s each on 16 vCPUs (AMD EPYC), summing to 4.5 min.", "Together these used 1.9 vCPU-hours."]}}